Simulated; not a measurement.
{"formula": "Sr2CuAg2", "space_group": "C2/m", "property": "Bader charges", "method": {"name": "r²SCAN, with Bader's analysis of the density", "program": "our DFT code", "known_error": "In our tests on over 100 crystals, our DFT code's and VASP's mean charges of an element differed by 0.01 e in the median, and by about 0.3 e at most, in perchlorates, where our DFT code's match a calculation with all the electrons."}, "notes": ["Sites are numbered by element in the order of the structure's list, and are given only where an element's atoms differ by 0.05 e or more.", "A Bader charge is not an oxidation state: in a salt it's usually smaller, and in an alloy it also counts how the atoms share the space.", "Our own script averages the atoms' charges, and gives any maximum of the density on a bond between two like atoms of a non-metal or metalloid to those atoms.", "Electrons between the atoms, as in an electride, count as an atom's unless the density has a maximum there."], "structure": {"cell": {"a": 11.578, "b": 4.469, "c": 11.877, "beta": 117.23}, "sites": [["Sr", "4i", 0.0884, 0, 0.3887], ["Sr", "4i", 0.3062, 0, 0.8578], ["Cu", "4i", 0.4166, 0, 0.1786], ["Ag", "4i", 0.0515, 0, 0.9152], ["Ag", "4i", 0.3785, 0, 0.3814]], "relaxed_in": "r²SCAN", "starting_structure": "a calculated one from the Alexandria database"}, "values": {"mean_charges_e": {"Sr": 1.33, "Cu": -0.62, "Ag": -1.02}, "charges_of_unlike_sites_e": {"Sr1": 1.3, "Sr2": 1.37, "Ag1": -0.83, "Ag2": -1.22}, "mean_basin_volumes_Å3": {"Sr": 21.9, "Cu": 24.5, "Ag": 34.2}}, "ground_state": {"method": "r²SCAN", "program": "our DFT code", "energy_above_hull_meV_per_atom": 41, "magnetic_order": "none"}, "run_times": {"this_property": ["Our DFT code, r²SCAN single point with Bader charges (10 atoms, 400 k-points): 22 s on 16 vCPUs (AMD EPYC)."]}}